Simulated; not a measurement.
{"formula": "CsPuSnI6", "space_group": "P312", "property": "orbital make-up of the electronic states", "method": {"name": "r²SCAN+U (U = 1 eV on Pu), with Löwdin's projections of the states", "program": "dft", "known_error": "We haven't tested it with a U on an f shell, and without a U another choice of orbitals often changes a share by 10 to 60% of itself, and typically moves a centre by 0.1 eV, or by 0.3 for an early metal's d and 0.7 for a metal's p."}, "notes": ["The DFT code projects the states on free atoms' orbitals, made orthogonal by Löwdin's method, and our own script averages over energy, so counts and shares are approximate.", "A shell's centre is the mean energy of the middle 80% of its filled states, over all its element's atoms, and its marks are the means around their 10% and 90% points. Its count includes its share of the bonds, so a formally empty shell has one too.", "Energies are from the valence-band top, and states are counted down to −12 eV, or −17 for Cs 5p, Pu 6d, Sn 5s, Sn 5p and I 5p. A shell may have gaps between its marks, so its centre is a mean and needn't be a level. Weight in a distant band can pull a mark far out, and the centre too.", "The U lowers the filled states of the shell that it acts on and raises the empty ones, so these figures depend on its size.", "In reality the 5f states of Pu are much changed by spin–orbit coupling and by correlation, which are left out, so their figures are only a rough guide.", "The shares of the highest filled and the lowest empty state are means over any states that are degenerate with them. Those within 0.3 eV can differ, since a flatter band nearby can outweigh that state.", "The rest of the states lies in shells that aren't named, such as most elements' outer s, or in no orbital, as between the atoms. Most metals' empty p shells aren't projected on, so their neighbours' counts and shares take in part of that weight.", "The empty d shell of Cs isn't projected on, so the other atoms' shares take in part of that weight.", "The d shell of Pu is wide enough to take in part of the neighbours' states, so its weight in the filled states can be too high.", "These states are calculated without spin–orbit coupling, which would split Cs 5p, I 5p and Sn 5p.", "The remaining notes are on the crystal's structure and ground state.", "r²SCAN+U can choose the wrong magnetic order, or give one to a crystal that really has none."], "caution": "The crystal's structure or ground state is in some doubt; see the notes after the results.", "structure": {"cell": {"a": 8.141, "c": 8.482}, "sites": [["Cs", "1a", 0, 0, 0], ["Pu", "1d", "1/3", "2/3", 0.5], ["Sn", "1f", "2/3", "1/3", 0.5], ["I", "6l", 0.0061, 0.3735, 0.286]], "relaxed_in": "r²SCAN+U (U = 1 eV on Pu)", "starting_structure": "a calculated one from the Alexandria database"}, "values": {"filled_shells": {"Cs 5p": {"electrons_per_atom": 6.0, "centre_eV": -7.9, "lower_mark_eV": -7.9, "upper_mark_eV": -7.9}, "Pu 6d": {"electrons_per_atom": 2.0, "centre_eV": null, "lower_mark_eV": null, "upper_mark_eV": -1.2}, "Pu 5f": {"electrons_per_atom": 5.3, "centre_eV": -1.03, "lower_mark_eV": -2.0, "upper_mark_eV": -0.5}, "Sn 5s": {"electrons_per_atom": 2.0, "centre_eV": -5.06, "lower_mark_eV": -7.1, "upper_mark_eV": -0.1}, "Sn 5p": {"electrons_per_atom": 1.6, "centre_eV": null, "lower_mark_eV": null, "upper_mark_eV": -1.9}, "I 5p": {"electrons_per_atom": 5.3, "centre_eV": -1.64, "lower_mark_eV": -2.8, "upper_mark_eV": -0.8}}, "shares_within_0.3_eV_of_the_valence_band_top_percent": {"I 5p": 68, "Sn 5s": 21, "Pu 5f": 6, "Pu 6d": 3, "the rest": 1}, "shares_within_0.3_eV_of_the_conduction_band_bottom_percent": {"Pu 5f": 91, "I 5p": 7, "the rest": 1}, "shares_of_the_highest_filled_state_percent": {"I 5p": 68, "Sn 5s": 18, "Pu 5f": 11, "Pu 6d": 2, "the rest": 1}, "shares_of_the_lowest_empty_state_percent": {"Pu 5f": 92, "I 5p": 6, "the rest": 1}, "other_spins_edge_below_the_valence_band_top_eV": 0.12, "other_spins_edge_above_the_conduction_band_bottom_eV": 1.71, "top_and_bottom_have_opposite_spins": false}, "ground_state": {"method": "r²SCAN+U", "program": "dft", "energy_above_hull_meV_per_atom": 13, "magnetic_order": "ferromagnetic", "kind_of_order_is_decided_in_this_method": false}, "notes_on_the_results": {"notes": ["Part of Pu 6d lies far down, among the s bands, which pull its lower mark down to −11.9 eV, and can pull its centre too, which comes out at −3.60 eV, so neither is given as a value.", "Part of Sn 5p lies far down, among the s bands, which pull its lower mark down to −10.7 eV, and can pull its centre too, which comes out at −3.32 eV, so neither is given as a value.", "The highest energy at which Cs 5p holds most of the states is −7.88 eV, and the next band begins 1.60 eV above that.", "The remaining notes are on the crystal's structure and ground state.", "The ground state's moments on plutonium are the spins alone, without the orbital moments that spin–orbit coupling brings. The real moments on plutonium, and their order, may be quite different, or they may vanish.", "The magnetic order is undecided, since the lowest states are too close to rank with confidence. The spins lie 8.1 Å or more apart and hardly couple, so they would be paramagnetic at all but the lowest temperatures.", "The gap depends on the order: in r²SCAN+U and on the same k-points, another state, with opposed spins and no net moment, has a gap that is 0.05 eV wider.", "An order of the f orbitals strains the crystal by up to 0.3% and shifts atoms by up to 0.03 Å, which is averaged out in the structure that is given.", "The electrons with a U may settle in several states, and this is the lowest that a search found in this cell."]}, "run_times": {"this_property": ["r²SCAN+U single point with density of states (9 atoms, 48 k-points, 448-point k-mesh for the density of states, spin-polarised): 80 s on 16 vCPUs (AMD EPYC)."]}}